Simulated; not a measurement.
{"formula": "C18H14BrNO", "space_group": "P2_1", "property": "Bader charges", "method": {"name": "r²SCAN+rVV10, with Bader's analysis of the density", "program": "our DFT code", "known_error": "In our tests on over 100 crystals, our DFT code's and VASP's mean charges of an element differed by 0.01 e in the median, and by about 0.3 e at most, in perchlorates, where our DFT code's match a calculation with all the electrons."}, "notes": ["Sites are numbered by element in the order of the structure's list, and are given only where an element's atoms differ by 0.05 e or more.", "A Bader charge is not an oxidation state: in a salt it's usually smaller, and in an alloy it also counts how the atoms share the space.", "Our own script averages the atoms' charges, and gives any maximum of the density on a bond between two like atoms of a non-metal or metalloid to those atoms."], "caution": "The crystal's structure or ground state is in some doubt; see the notes after the results.", "values": {"mean_charges_e": {"C": 0.07, "H": 0.09, "O": -1.21, "N": -1.34, "Br": -0.07}, "charges_of_unlike_sites_e": {"C1": 0.48, "C2": -0.06, "C3": -0.12, "C4": -0.04, "C5": -0.05, "C6": -0.03, "C7": -0.01, "C8": 0.67, "C9": -0.01, "C10": 0.01, "C11": -0.03, "C12": -0.06, "C13": 0.0, "C14": -0.01, "C15": -0.01, "C16": 0.0, "C17": 0.63, "C18": -0.04, "H1": 0.05, "H2": 0.05, "H3": 0.05, "H4": 0.04, "H5": 0.09, "H6": 0.05, "H7": 0.63, "H8": 0.04, "H9": 0.09, "H10": 0.05, "H11": 0.01, "H12": 0.05, "H13": 0.05, "H14": 0.05}, "mean_basin_volumes_Å3": {"C": 10.1, "H": 6.3, "O": 18.2, "N": 13.4, "Br": 35.3}}, "structure": {"cell": {"a": 6.067, "b": 8.544, "c": 13.38, "beta": 98.04}, "sites": [["C", "2a", 0.0154, 0, 0.207], ["C", "2a", 0.0874, 0.2553, 0.4617], ["C", "2a", 0.111, 0.008, 0.1174], ["C", "2a", 0.1177, 0.8988, 0.282], ["C", "2a", 0.1502, 0.1566, 0.5418], ["C", "2a", 0.1501, 0.3693, 0.2991], ["C", "2a", 0.2175, 0.2696, 0.3826], ["C", "2a", 0.2774, 0.5852, 0.7073], ["C", "2a", 0.2701, 0.3808, 0.2205], ["C", "2a", 0.2956, 0.9204, 0.1024], ["C", "2a", 0.2997, 0.8088, 0.267], ["C", "2a", 0.3489, 0.0708, 0.5457], ["C", "2a", 0.3918, 0.8175, 0.1771], ["C", "2a", 0.4156, 0.179, 0.3845], ["C", "2a", 0.4123, 0.2201, 0.8405], ["C", "2a", 0.4623, 0.6867, 0.7], ["C", "2a", 0.4638, 0.2892, 0.2193], ["C", "2a", 0.4787, 0.0822, 0.4694], ["H", "2a", 0.065, 0.8231, 0.5424], ["H", "2a", -0.0037, 0.4348, 0.2973], ["H", "2a", 0.0574, 0.8942, 0.3544], ["H", "2a", 0.0474, 0.1453, 0.6015], ["H", "2a", 0.2164, 0.4548, 0.1559], ["H", "2a", 0.2356, 0.4981, 0.6481], ["H", "2a", 0.3012, 0.7231, 0.8497], ["H", "2a", 0.304, 0.2836, 0.8849], ["H", "2a", 0.3647, 0.9311, 0.0323], ["H", "2a", 0.3754, 0.7329, 0.3272], ["H", "2a", 0.3146, 0.1842, 0.7694], ["H", "2a", 0.4017, -0.0056, 0.6094], ["H", "2a", 0.3701, 0.5134, 0.5245], ["H", "2a", 0.4652, 0.1137, 0.8827], ["O", "2a", 0.4318, 0.8006, 0.861], ["N", "2a", 0.1665, 0.5944, 0.7832], ["Br", "2a", 0.0167, 0.6438, 0.9869]], "relaxed_in": "r²SCAN+rVV10", "starting_structure": "a measured one from the Crystallography Open Database"}, "ground_state": {"method": "r²SCAN+rVV10", "program": "our DFT code", "energy_above_hull_meV_per_atom": 215, "magnetic_order": "none"}, "notes_on_the_results": {"notes": ["The remaining notes are on the crystal's structure and ground state.", "Its volume ends 6% smaller than in the measured structure from which it began. The calculation leaves out thermal and zero-point expansion.", "In our tests on crystals of molecules, so narrow a gap in r²SCAN+rVV10 was typically 25 to 40% narrower than HSE06's, which may itself be too narrow."]}, "run_times": {"this_property": ["Our DFT code, r²SCAN+rVV10 single point with Bader charges (70 atoms, 60 k-points): 78 s on 16 vCPUs (Intel Xeon)."]}}